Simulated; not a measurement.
{"material": "an amorphous solid of 55.0% N, 45.0% Si by atoms, at 2.8 g/cm³", "nominal_atomic_percent": {"N": 55.0, "Si": 45.0}, "how_its_cells_were_made": "Learned potentials (NEPs) cooled 6 melts of about 100 atoms (starting temperature 4800 to 5100 K) at 8.4 to 34 K/ps, at the stated density. Of several coolings of each, the amorphous one of lowest energy was annealed by the learned potential PET-MAD. The amorphous ones were 4 from NEP89 and 1 from the NEP fitted to PBEsol. VASP, in r²SCAN+rVV10 without spin, then relaxed each glass's atoms at 0 K. Springs hindered gas molecules from forming while it was hot. The density is an input. So fast a quench leaves far more dangling bonds than a real film has, and the composition may really crystallise or unmix.", "remarks": ["Some of these results are doubtful; see the notes after them."], "cell": "Number 4 of 5. One cell's values scatter about the glass's.", "atoms_in_the_cell": {"N": 54, "Si": 44}, "structure": {"method": "A learned potential's quench, last relaxed in r²SCAN+rVV10 by our DFT code.", "cubic_cell_side_angstrom": 10.571, "positions_angstrom": {"N": [[9.48, 3.19, 3.34], [7.48, 5.96, 8.34], [5.65, 2.76, 8.29], [5.52, 9.47, 7.23], [1.5, 4.06, 2.63], [9.33, 10.05, 10.29], [4.33, 8.79, 1.86], [7.06, 7.45, 5.75], [0.41, 8.39, 9.4], [2.25, 10.21, 3.27], [7.13, 9.61, 1.76], [8.12, 1.68, 1.34], [2.81, 8.95, 7.82], [9.67, 5.18, 1.54], [8.73, 2.04, 5.85], [1.67, 9.65, 0.88], [0.13, 5.98, 4.06], [0.05, 2.79, 0.75], [2.15, 4.46, 10.5], [4.99, 4.38, 6.17], [7.76, 6.98, 0.53], [10.11, 4.87, 9.3], [9.97, 9.74, 7.04], [6.67, 2.99, 4.21], [4.08, 5.28, 8.76], [5.54, 9.7, 4.45], [9.83, 8.34, 1.68], [10.36, 1.93, 7.77], [1.69, 7.52, 2.81], [4.43, 0.29, 9.02], [5.5, 2.36, 0.49], [3.49, 0.46, 6.04], [3.05, 2.51, 4.55], [10.27, 8.98, 4.31], [3.03, 7.34, 10.35], [5.74, 8.18, 9.84], [9.65, 7.0, 6.47], [6.81, 0.36, 9.68], [8.09, 8.35, 8.44], [4.68, 6.01, 1.03], [0.13, 0.75, 2.51], [6.9, 4.48, 1.82], [4.36, 7.4, 5.79], [3.0, 5.42, 4.44], [1.55, 7.69, 5.64], [4.86, 0.86, 2.86], [8.33, 4.98, 5.09], [10.57, 4.15, 6.41], [8.03, 6.92, 3.02], [8.08, 3.76, 10.2], [2.68, 1.87, 1.31], [5.67, 5.85, 3.88], [0.74, 0.81, 5.33], [4.24, 3.74, 2.53]], "Si": [[5.69, 8.56, 5.77], [8.42, 4.54, 8.7], [1.82, 6.62, 4.27], [2.61, 5.83, 7.83], [9.25, 3.12, 7.1], [5.82, 9.7, 8.94], [4.52, 5.78, 5.17], [10.0, 0.87, 6.45], [2.25, 1.63, 5.73], [7.86, 0.17, 0.46], [4.57, 7.71, 0.51], [10.53, 7.74, 3.09], [4.97, 4.16, 7.86], [8.25, 3.2, 4.57], [0.11, 9.13, 0.38], [9.89, 5.5, 5.62], [2.06, 7.91, 9.03], [9.57, 9.22, 8.7], [1.2, 4.55, 8.98], [5.34, 5.04, 2.34], [2.59, 8.87, 2.21], [1.14, 2.98, 7.34], [7.08, 3.04, 0.85], [10.52, 8.43, 5.95], [8.08, 8.18, 1.78], [1.73, 0.54, 1.83], [9.7, 4.11, 0.18], [9.67, 2.02, 2.05], [3.93, 10.24, 7.49], [4.37, 2.14, 1.82], [7.21, 7.29, 9.54], [5.51, 1.57, 9.47], [5.51, 2.82, 5.31], [4.68, 0.73, 4.68], [1.69, 3.29, 1.1], [5.55, 9.84, 2.68], [3.47, 5.61, 10.4], [7.27, 6.27, 4.45], [0.64, 10.43, 3.93], [10.47, 4.56, 2.93], [8.06, 5.73, 1.67], [2.91, 7.68, 6.66], [8.05, 7.18, 7.14], [2.89, 3.88, 3.62]]}}, "density": {"method": "It's an input.", "g_per_cm3": 2.8}, "pressure": {"method": "The static pressure at that density, in r²SCAN+rVV10 by our DFT code.", "known_error": "It was within 1.5 GPa of VASP's in 19 films. It depends on the quench, and isn't a prediction of a deposited film's stress.", "gpa": -4.2}, "thermal_conductivity": {"method": "Calculated by the harmonic theory of Allen and Feldman, in r²SCAN+rVV10 without spin, by our plane-wave PAW DFT code. That relaxed the cell's atoms again at its volume, to 0.003 eV/Å, and found its force constants by perturbation theory, at 500 eV and the k-point (¼, ¼, ¼). They were interpolated to 4×4×4 wavevectors, with the long-ranged forces of the Born charges. A mode's diffusivity sums its couplings to the others by the heat flux, and we gave that sum's delta function a Gaussian's standard deviation of 1.8 meV, which is four spacings of the lower half of the modes. The modes have Bose–Einstein statistics, and the structure is frozen at every temperature. Anharmonicity, the long free paths of sound waves, any electrons' heat and a film's interfaces are left out.", "known_error": "It failed its check, and can read far too low. For 17 films of silicon nitride, silicon and carbon at room temperature, it gave a median 0.7 of the measured value, and 0.4 to 1.0 for eight in ten. It told them apart no better than one constant does. Hydrogenated silicon came out at a third of the measured value, and a bulk diamond-like carbon at under a tenth. Three carbon films read 0.8 to 1.5 at room temperature, and 0.4 to 0.9 at 100 K.", "cautions": ["Some of these results are doubtful; see the notes after them."], "at_300_k_w_per_m_k": 1.32, "along_x_y_and_z_at_300_k_w_per_m_k": [1.26, 1.36, 1.34], "by_temperature_w_per_m_k": {"100 K": 0.473, "150 K": 0.777, "200 K": 1.01, "250 K": 1.19, "300 K": 1.32, "400 K": 1.5, "500 K": 1.6, "600 K": 1.67}, "notes_on_the_results": {"cautions": ["In this cell, halving or doubling the Gaussian changes the value at 100 K by 14%."]}}, "dielectric_response": {"method": "Perturbation theory in r²SCAN+rVV10 by our DFT code, on a shifted 2×2×2 mesh, with the ions' part from the harmonic modes at Γ. One soft mode can dominate that part in a cell.", "known_error": "These weren't checked against measurements, and defect levels in a quenched cell's gap can inflate them. In 16 cells the electronic constant was a median 7% above that of a method in VASP, and the static one 11%.", "electronic_dielectric_constant": 4.27, "static_dielectric_constant": 8.53, "mean_born_charges_e": {"N": -2.49, "Si": 3.06}}, "notes_on_the_results": {"remarks": ["1 of the 6 melts ended with crystallites or stacked layers, and is left out."]}, "run_times": ["r²SCAN+rVV10 relaxation, perturbation theory with a field and Allen–Feldman sums in our DFT code (98 atoms): 610 s on 16 vCPUs (AMD EPYC)."]}